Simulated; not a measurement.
{"series": "Defects on a site of Co in B20 CoSi", "what_changes": "the guest", "about": "These values are gathered from the members' own records, and the series may have further members that aren't given here. A pair of members is compared in the methods that have both. The methods disagree on it if two put it in opposite orders, each by more than any stated margin, and it's otherwise too close to tell if one is within that margin. Signs are counted likewise. A percentage is null where the mean size is within the margin. Agreement between methods doesn't show that they're right.", "quantities": [{"quantity": "the relaxation volume, in Å³", "methods_and_checks": ["Plane-wave PAW DFT, from supercells' stresses, with each method on its own lattice. On about 4×4×4 k-points the main method (PBEsol, or RPBE in Fe, Co and Ni) missed 63 measured volumes of solutes and vacancies in elemental metals by just over 25% of their mean size on average, with every clear sign right, which narrowly fails a mark that was set beforehand. It was worst in iron and for both vacancies that were checked, whose contractions came out about twice the measured ones. No compound was checked. The series' departures from straight lines depend on the k-mesh, and are unsure."], "members": [{"member": "Ag on a site of Co", "PBEsol": 8.5, "r²SCAN": 8.9, "RPBE": 9.3}, {"member": "Al on a site of Co", "PBEsol": 6.9, "r²SCAN": 6.9, "RPBE": 7.2}, {"member": "Au on a site of Co", "PBEsol": 9.3, "r²SCAN": 9.7, "RPBE": 9.9}, {"member": "Be on a site of Co", "PBEsol": 0.8, "r²SCAN": 0.9, "RPBE": 0.6}, {"member": "Cd on a site of Co", "PBEsol": 11.6, "r²SCAN": 12.1, "RPBE": 12.8}, {"member": "Cu on a site of Co", "PBEsol": 2.6, "r²SCAN": 2.6, "RPBE": 2.8}, {"member": "Fe on a site of Co", "PBEsol": 0.4, "r²SCAN": 1.5, "RPBE": 0.6}, {"member": "Ga on a site of Co", "PBEsol": 7.3, "r²SCAN": 7.4, "RPBE": 7.9}, {"member": "Ge on a site of Co", "PBEsol": 8.4, "r²SCAN": 8.4, "RPBE": 9.0}, {"member": "Hf on a site of Co", "PBEsol": 15.7, "r²SCAN": 16.5, "RPBE": 17.0}, {"member": "In on a site of Co", "PBEsol": 13.8, "r²SCAN": 14.3, "RPBE": 15.0}, {"member": "Ir on a site of Co", "PBEsol": 6.2, "r²SCAN": 6.5, "RPBE": 6.3}, {"member": "Li on a site of Co", "PBEsol": 1.9, "r²SCAN": 2.2, "RPBE": 2.2}, {"member": "Mg on a site of Co", "PBEsol": 8.4, "r²SCAN": 8.6, "RPBE": 9.0}, {"member": "Mn on a site of Co", "PBEsol": 1.6, "r²SCAN": 2.5, "RPBE": 2.0}, {"member": "Mo on a site of Co", "PBEsol": 9.8, "r²SCAN": 11.1, "RPBE": 10.3}, {"member": "Nb on a site of Co", "PBEsol": 13.0, "r²SCAN": 14.7, "RPBE": 13.8}, {"member": "Ni on a site of Co", "PBEsol": 0.6, "r²SCAN": 0.6, "RPBE": 0.7}, {"member": "P on a site of Co", "PBEsol": 7.4, "r²SCAN": 7.7, "RPBE": 8.1}, {"member": "Pd on a site of Co", "PBEsol": 6.0, "r²SCAN": 6.3, "RPBE": 6.4}, {"member": "Pt on a site of Co", "PBEsol": 7.0, "r²SCAN": 7.3, "RPBE": 7.3}, {"member": "Re on a site of Co", "PBEsol": 8.3, "r²SCAN": 9.6, "RPBE": 8.5}, {"member": "Rh on a site of Co", "PBEsol": 5.1, "r²SCAN": 5.3, "RPBE": 5.3}, {"member": "Ru on a site of Co", "PBEsol": 5.6, "r²SCAN": 6.8, "RPBE": 5.7}, {"member": "S on a site of Co", "PBEsol": 9.0, "r²SCAN": 9.7, "RPBE": 9.8}, {"member": "Sb on a site of Co", "PBEsol": 16.0, "r²SCAN": 16.2, "RPBE": 17.2}, {"member": "Sc on a site of Co", "PBEsol": 13.1, "r²SCAN": 13.9, "RPBE": 14.2}, {"member": "Si on a site of Co", "PBEsol": 5.7, "r²SCAN": 5.6, "RPBE": 5.8}, {"member": "Sn on a site of Co", "PBEsol": 15.0, "r²SCAN": 15.4, "RPBE": 16.2}, {"member": "Ta on a site of Co", "PBEsol": 13.1, "r²SCAN": 14.6, "RPBE": 13.9}, {"member": "Ti on a site of Co", "PBEsol": 9.4, "r²SCAN": 10.4, "RPBE": 10.1}, {"member": "W on a site of Co", "PBEsol": 10.6, "r²SCAN": 11.7, "RPBE": 11.1}, {"member": "Y on a site of Co", "PBEsol": 19.6, "r²SCAN": 20.7, "RPBE": 21.4}, {"member": "Zn on a site of Co", "PBEsol": 5.4, "r²SCAN": 5.5, "RPBE": 6.0}, {"member": "Zr on a site of Co", "PBEsol": 16.7, "r²SCAN": 17.8, "RPBE": 17.9}, {"member": "a vacancy of Co", "PBEsol": -2.8, "r²SCAN": -2.6, "RPBE": -3.0}, {"member": "vanadium on a site of Co", "PBEsol": 6.2, "r²SCAN": 7.6, "RPBE": 6.8}], "agreement": {"margin": 0.7, "all methods": {"on_each_member's_sign": {"agree": 34, "disagree": 0, "too_close_to_tell": 3}, "on_each_pair's_order": {"agree": 594, "disagree": 0, "too_close_to_tell": 72}}, "r²SCAN against PBEsol": {"on_each_member's_sign": {"agree": 35, "disagree": 0, "too_close_to_tell": 2}, "on_each_pair's_order": {"agree": 599, "disagree": 0, "too_close_to_tell": 67}, "mean_difference": 0.586, "mean_absolute_difference_as_percent_of_the_mean_size": 7.1, "mean_absolute_difference_in_changes_between_members_as_percent_of_their_mean_size": 9.8}, "RPBE against PBEsol": {"on_each_member's_sign": {"agree": 34, "disagree": 0, "too_close_to_tell": 3}, "on_each_pair's_order": {"agree": 608, "disagree": 0, "too_close_to_tell": 58}, "mean_difference": 0.592, "mean_absolute_difference_as_percent_of_the_mean_size": 7.4, "mean_absolute_difference_in_changes_between_members_as_percent_of_their_mean_size": 8.8}}}]}